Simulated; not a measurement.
{"formula": "FrFe(SO4)2", "space_group": "P-3", "property": "effective masses", "method": {"name": "r²SCAN+U without spin–orbit coupling or phonons, as the bare bands' conductivity masses, averaged over each edge's carriers at 300 K", "program": "The DFT code and BoltzTraP2 26.3.1"}, "notes": ["A carrier's mass is the harmonic mean over directions.", "The distance to the next band is the least at one k-point, among the states within 0.1 eV of the edge.", "The masses are averaged over magnetic domains.", "Spin–orbit coupling on its heavy atoms can change the masses markedly.", "The moments are held in their order, which a real crystal may have lost at 300 K. Another order, even of nearly the same energy, can halve or double a heavy mass.", "Values are capped at 50 mₑ. A heavier mass is only rough, and the interpolation's noise can make it far too light.", "These masses can depend strongly on the U, and with the same U two codes differed by a quarter in one of our tests. Real carriers in such a crystal may hop as small polarons, which are left out.", "The remaining notes are on the crystal's structure and ground state.", "Nearly all the compounds of Fr from which the hull is built are copies of like elements' compounds, so a missing competing phase is likelier than usual.", "In our tests on oxides, the gap in r²SCAN with a U missed measured ones by 0.5 eV on average, and was about as often too wide as too narrow.", "r²SCAN+U can choose the wrong magnetic order, or give one to a crystal that really has none."], "caution": "Some of these results are doubtful; see the notes after them.", "values": {"electron_mass_mₑ": 8.8, "electron_masses_by_direction_mₑ": {"in the ab plane": 5.9, "along c": "over 50"}, "electron_density_of_states_mass_mₑ": 12, "effective_density_of_conduction_states_at_300_K_per_cm3": 1e+21, "distance_to_the_next_conduction_band_of_its_spin_eV": 0.01, "hole_mass_mₑ": 10, "hole_masses_by_direction_mₑ": {"in the ab plane": 14, "along c": 7.0}, "hole_density_of_states_mass_mₑ": 9.7, "effective_density_of_valence_states_at_300_K_per_cm3": 7.6e+20, "distance_to_the_next_valence_band_of_its_spin_eV": 0.0}, "structure": {"cell": {"a": 4.927, "c": 9.048}, "sites": [["Fr", "1a", 0, 0, 0], ["Fe", "1b", 0, 0, 0.5], ["S", "2d", "1/3", "2/3", 0.3149], ["O", "2d", "1/3", "2/3", 0.1542], ["O", "6g", 0.0765, 0.3612, 0.37]], "relaxed_in": "r²SCAN+U (U = 2.5 eV on Fe)", "starting_structure": "a guess, made by putting other elements into another crystal's structure, with its cell estimated from like compounds, by learned potentials and a fit to DFT's volumes"}, "ground_state": {"method": "r²SCAN+U", "program": "dft", "energy_above_hull_meV_per_atom": 0, "magnetic_order": "antiferromagnetic"}, "notes_on_the_results": {"notes": ["Electrons: 5.86 mₑ in the ab plane and over 5500 along c, with a harmonic mean of 8.79. Their density-of-states mass, with all bands and valleys, is 11.7 mₑ. At the edge's own wavevector, the next band of its spin lies 0.12 eV higher. Among the states within 0.1 eV of the edge, that vertical distance falls to about 0.01 eV.", "The magnetic cell is twice as large as the crystal's primitive cell. That folds the bands, so the next band can be the same one, brought from another wavevector."], "on_the_method": {"known_error": "We have no test on magnets or on bands as narrow as its electrons' and holes', whose masses depend strongly on the functional and the U, and whose real carriers often hop as small polarons."}}, "run_times": {"this_property": ["r²SCAN+U single point with band energies, 5 runs (24 atoms, 128 k-points, spin-polarised): from 70 s (bands at 82 k-points) to 10 min (bands at 320 k-points) on 16 vCPUs, summing to 29 min.", "BoltzTraP2, band interpolation and Boltzmann transport (24 atoms, 24 bands, 344 irreducible k-points): 7 s on 4 vCPUs (AMD EPYC).", "Together these used 7.9 vCPU-hours."]}}